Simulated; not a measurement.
{"formula": "Na2Zn3(SeO3)4", "space_group": "C2/c", "property": "the gap and the moments in a hybrid functional", "method": {"name": "a hybrid functional, starting from the crystal as relaxed in r²SCAN", "program": "dft", "settings": {"hybrid": "r2SCANh"}, "run_in": "r²SCANh", "as_run": ["The DFT code calculated the crystal as relaxed in r²SCAN, with no atom moved, in r²SCANh, which has 10% exact exchange at every range, with the rest of exchange and correlation from r²SCAN."], "in_general": "Bands and any moments are made self-consistent in the hybrid from the ground state's magnetic order, with atoms held and without spin–orbit coupling. The less a crystal screens, the more exact exchange it needs. In our tests against 125 nonmagnetic solids' measured gaps, HSE06 was mostly nearer where PBE0 gave under 5 eV, which averaged 0.5 too wide. PBE0 was nearer above. Beyond 6.5 eV both fell short. The DFT code gives the levels and the moments, and our own scripts find the band edges among them."}, "notes": ["The DFT code calculated the crystal as relaxed in r²SCAN, with no atom moved, in r²SCANh, which has 10% exact exchange at every range, with the rest of exchange and correlation from r²SCAN."], "values": {"band_gap_by_r²SCANh_in_eV": 4.89}, "structure": {"cell": {"a": 12.209, "b": 6.704, "c": 14.573, "beta": 90.2}, "sites": [["Na", "8f", 0.1266, 0.1345, 0.465], ["Zn", "4e", 0, 0.2315, 0.25], ["Zn", "8f", 0.0075, 0.3122, 0.868], ["Se", "8f", 0.1403, 0.33, 0.0682], ["Se", "8f", 0.1813, 0.1014, 0.7313], ["O", "8f", 0.0301, 0.4009, 0.14], ["O", "8f", 0.0679, 0.2107, 0.9845], ["O", "8f", 0.0982, 0.0879, 0.6368], ["O", "8f", 0.1274, 0.3088, 0.7808], ["O", "8f", 0.1283, 0.0892, 0.2964], ["O", "8f", 0.1752, 0.4515, 0.524]], "relaxed_in": "r²SCAN", "starting_structure": "a measured one from the Crystallography Open Database"}, "notes_on_the_results": {"notes": ["Band gap (r²SCANh): 4.89 eV, indirect, from the zone-boundary point k = (1, 0, 0) to a point near k = (0, 0.22, 0). The least direct gap is 5.02 eV, at a point near k = (0.88, 0, −0.3). r²SCAN's own gap is 4.09 eV, and its least direct gap is 4.21 eV. Here k is in the reciprocal axes of the conventional cell."]}, "run_times": {"this_calculation": ["r²SCANh single point with band energies (42 atoms, 9 k-points, bands at 8 k-points): 1.9 min on 16 vCPUs (Intel Xeon)."]}}